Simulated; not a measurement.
{"formula": "PbCuCo2F8", "space_group": "Cmmm", "property": "Bader charges", "method": {"name": "r²SCAN+U (U = 2.3 eV on Co), with Bader's analysis of the density", "program": "our DFT code", "known_error": "In our tests on over 100 crystals, our DFT code's and VASP's mean charges of an element differed by 0.01 e in the median, and by about 0.3 e at most, in perchlorates, where our DFT code's match a calculation with all the electrons."}, "notes": ["A Bader charge is not an oxidation state: in a salt it's usually smaller, and in an alloy it also counts how the atoms share the space.", "Our own script averages the atoms' charges, and gives any maximum of the density on a bond between two like atoms of a non-metal or metalloid to those atoms.", "The values leave out spin–orbit coupling.", "The remaining notes are on the crystal's structure and ground state.", "r²SCAN+U can choose the wrong magnetic order, or give one to a crystal that really has none."], "caution": "The crystal's structure or ground state is in some doubt; see the notes after the results.", "values": {"mean_charges_e": {"Pb": 1.63, "Cu": 1.43, "Co": 1.55, "F": -0.77}, "mean_basin_volumes_Å3": {"Pb": 20.9, "Cu": 9.2, "Co": 9.9, "F": 14.2}}, "structure": {"cell": {"a": 6.828, "b": 7.238, "c": 6.633}, "sites": [["Pb", "2a", 0, 0, 0], ["Cu", "2d", 0, 0, 0.5], ["Co", "4l", 0, 0.5, 0.2669], ["F", "4i", 0, 0.3342, 0], ["F", "4j", 0, 0.317, 0.5], ["F", "8o", 0.2026, 0, 0.2949]], "relaxed_in": "r²SCAN+U (U = 2.3 eV on Co)", "starting_structure": "a calculated one from the Alexandria database"}, "ground_state": {"method": "r²SCAN+U", "program": "our DFT code", "energy_above_hull_meV_per_atom": 85, "magnetic_order": "antiferromagnetic"}, "notes_on_the_results": {"notes": ["The remaining notes are on the crystal's structure and ground state.", "The crystal has moments on Cu, which has no U, and in our tests on such compounds the gap in r²SCAN+U was typically a third of HSE06's."]}, "run_times": {"this_property": ["Our DFT code, r²SCAN+U single point with Bader charges (24 atoms, 128 k-points, spin-polarised): 20 s on 16 vCPUs (AMD EPYC)."]}}